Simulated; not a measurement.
{"formula": "RbKZrF6", "space_group": "P-31c", "property": "effective masses", "method": {"name": "r²SCAN without spin–orbit coupling or phonons, as the bare bands' conductivity masses, averaged over each edge's carriers at 300 K", "program": "The DFT code and BoltzTraP2 26.3.1", "known_error": "We have no test on bands as narrow as its holes', whose masses depend strongly on the functional, and whose real carriers often hop as small polarons, while in our tests the electrons' masses of 12 semiconductors were 8% off HSE06's."}, "notes": ["A carrier's mass is the harmonic mean over directions.", "The distance to the next band is the least at one k-point, among the states within 0.1 eV of the edge.", "A density-of-states mass gives the effective density of states at 300 K, and can lie under the conductivity mass where a band isn't parabolic.", "Values are capped at 50 mₑ. A heavier mass is only rough, and the interpolation's noise can make it far too light.", "Coordinates of k are in the reciprocal axes of the conventional cell.", "The remaining notes are on the crystal's structure and ground state.", "The gap of a halide in r²SCAN is typically 25 to 35% too narrow, by our tests."], "structure": {"cell": {"a": 6.448, "c": 10.286}, "sites": [["Rb", "2b", 0, 0, 0], ["K", "2c", "1/3", "2/3", 0.25], ["Zr", "2d", "2/3", "1/3", 0.25], ["F", "12i", 0.0709, 0.4079, 0.6413]], "relaxed_in": "r²SCAN", "starting_structure": "a calculated one from the Alexandria database"}, "values": {"electron_mass_mₑ": 1.9, "electron_masses_by_direction_mₑ": {"in the ab plane": 1.8, "along c": 2.1}, "electron_density_of_states_mass_mₑ": 1.3, "effective_density_of_conduction_states_at_300_K_per_cm3": 3.9e+19, "conduction_bottom_at": "Γ", "distance_to_the_next_conduction_band_eV": 0.06, "hole_mass_mₑ": 48, "hole_masses_by_direction_mₑ": {"in the ab plane": "over 50", "along c": 38}, "hole_density_of_states_mass_mₑ": 34, "effective_density_of_valence_states_at_300_K_per_cm3": 5.1e+21, "valence_top_at": "near k = (0.67, −0.33, 0.39)", "distance_to_the_next_valence_band_eV": 0.0}, "ground_state": {"method": "r²SCAN", "program": "dft", "energy_above_hull_meV_per_atom": 44, "magnetic_order": "none"}, "notes_on_the_results": {"notes": ["The valence band comes within 0.02 eV of its top at Γ too.", "Holes, whose edge lies at a point near k = (0.67, −0.33, 0.39): 55 mₑ in the ab plane and 37.9 along c, with a harmonic mean of 47.6. Their band comes within 0.02 eV of that edge at Γ, where the gap counts as direct. Their density-of-states mass, with all bands and valleys, is 34.4 mₑ. At the edge's own wavevector, the next band lies 0.04 eV lower. Among the states within 0.1 eV of the edge, that vertical distance falls to zero."]}, "run_times": {"this_property": ["r²SCAN single point with band energies, 3 runs (18 atoms, 24 k-points): from 9 s (bands at 1 k-point) to 31 s (bands at 15 k-points) on 4 vCPUs (Intel Xeon), summing to 60 s.", "r²SCAN single point with band energies, 3 runs (18 atoms, 24 k-points): from 7 s (bands at 66 k-points) to 50 s (bands at 320 k-points) on 16 vCPUs, summing to 75 s.", "BoltzTraP2, band interpolation and Boltzmann transport (18 atoms, 23 bands, 73 irreducible k-points): 7 s on 4 vCPUs (Intel Xeon).", "Together these used 24 vCPU-minutes."]}}